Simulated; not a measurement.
{"step": "CH3CHCHC(CH3)O* → CH3CCHC(CH3)O* + H*", "face": "Mo(110)", "about": "Part of a network of reactions for the thermal atomic layer deposition of Mo on itself. The slab was cut from the crystal at rev-vdW-DF2's lattice (a = 3.149 Å), and is 6.7 Å thick, with its lowest 50% of atoms held. In rev-vdW-DF2's tests of this slab with Cl, CO and an adatom, a finer k-mesh than the energies' moved an energy of adsorption by up to 0.03 eV (1.5%), a wider cell (where the site was the same) by 0.02 eV (0.8%), and more held layers by 0.02 eV (0.9%), where the percentages are of those energies' mean size. ", "method": "Plane-wave PAW DFT in our DFT code. rev-vdW-DF2 made the structures and vibrations, from starts that learned potentials proposed, and r²SCAN+rVV10, optB88-vdW and RPBE are single points on those structures. optB88-vdW is close kin to rev-vdW-DF2, so their agreement shows little, and RPBE has no dispersion, so it binds large fragments too weakly. A star marks what is adsorbed. Each fragment is alone in its cell on a clean face, where a film that grows is crowded and rough. Energies are electronic, with no zero-point energy unless they say so. The slab is Mo64, with its lowest 32 atoms held, in a cell of 1.12 nm² by 25 Å, with a dipole correction. Its k-mesh is 2×2 shifted for structures and 3×3 for energies, which are extrapolated from a Gaussian smearing of 0.2 eV. Each energy had a search for lower electronic states. rev-vdW-DF2's also tested for a magnet, and the other methods have spin only where it found one. Wavenumbers are with the slab held still, so by the reduced mass the stretch of a bond to one of its atoms is too low, by up to about half where that atom is much the lighter. Reactants and products are each at their lowest found, and apart, from runs that aren't among those timed here. Free molecules and solids were relaxed in rev-vdW-DF2 too, in cells and meshes of their own, and each method has one cutoff for them and the slab. Atoms count as bonded within 1.22 times the sum of their covalent radii plus 0.1 Å, and hollows of different stacking aren't told apart.", "search": "The learned potential PET-MAD began 18 scans and 40 guesses with the bonds half made, and refined the lowest, which it also tried at 24 other places. Another learned potential climbed from 32 copies of the lowest tops. DFT tried 3 of the lowest paths, and a lower one may exist. Moves between sites and conformers are taken to be faster than the step. One calculator jumped between all these structures, which is the likely cause of any warning on its trajectory's energy.", "known_errors": ["Against 15 barriers of small molecules on Ru, Rh, Ir and NiAl, derived from measurements (three are those of functionals that match molecular beams, one of them RPBE), the mean absolute error was 0.41 eV (46% of the mean size) in rev-vdW-DF2, 0.50 (55%) in r²SCAN+rVV10, 0.35 (39%) in optB88-vdW and 0.16 (18%) in RPBE. On average rev-vdW-DF2 put the 7 from the gas 0.56 eV (77%) too low, the 5 splittings on the surface 0.29 eV (31%) too low and the 3 recombinations 0.28 eV (22%) too high. In rev-vdW-DF2, 29 differences between them of over 0.2 eV (0.87 on average) were 58% off, and 86% had the right sign. So rev-vdW-DF2 missed our pass mark (0.2 eV and 25%, with differences under 50% off and 85% right in sign). RPBE met it. Trends between faces are barely tested. No measured case had a halogen, a precursor or a large ligand, or was on Mo or a silicide.", "A random 162 steps were searched again on PET-MAD alone, about three times as hard and from another seed. In rev-vdW-DF2 its top was over 0.1 eV lower (about 14% of a typical barrier) in 24, and that much higher in 11. Only 10 of the lower ones were converged saddles that lead to the products, and those were at most 0.5 eV lower.", "As a test of the program alone, VASP made r²SCAN+rVV10 single points on the same structures for 1099 steps of smaller fragments without spin. Its barriers differed from our DFT code's by a mean 0.004 eV (0.6% of their mean size), and by at most 0.03."], "outcome": "The top is a saddle that was converged on DFT's forces, with a negative curvature along its mode. DFT relaxations from its two sides gave the structures before and after it. Those could stop at 0.05 eV/Å, so either may be a shelf and no true minimum.", "top_above_the_reactants_eV": {"rev-vdW-DF2": 0.31, "r²SCAN+rVV10": 0.34, "optB88-vdW": 0.36, "RPBE": 0.3, "range": "0.06 eV, 18% of their mean size (0.05 eV without RPBE)"}, "top_above_the_free_molecule_eV": {"rev-vdW-DF2": -2.75, "r²SCAN+rVV10": -3.08, "optB88-vdW": -2.6, "RPBE": -0.97, "range": "2.11 eV, 90% of their mean size (0.48 eV without RPBE)", "signs": "agree"}, "reaction_energy_eV": {"rev-vdW-DF2": -0.76, "r²SCAN+rVV10": -0.81, "optB88-vdW": -0.72, "RPBE": -0.73, "range": "0.09 eV, 12% of their mean size (0.09 eV without RPBE)", "signs": "agree"}, "rates": {"about": "By transition-state theory, at kT/h over the highest in free energy of the top and the two sides, with no tunnelling, diffusion or count of equivalent paths. Where two fragments meet, a constant is per site, and is to be multiplied by both coverages. The adsorbate's atoms vibrate harmonically on a rigid slab, with imaginary modes and those under 50 cm⁻¹ raised to that, which understates the entropy of what is loosely bound.", "°C": [200, 300, 400], "forward": {"rev-vdW-DF2_zero_point_change_to_the_top_eV": -0.1, "rev-vdW-DF2_prefactor_over_the_top_at_300_°C_per_s": "1.1e+13", "log10_rate_constant_per_s": {"rev-vdW-DF2": [10.7, 11.2, 11.5], "r²SCAN+rVV10": [10.5, 11.0, 11.4], "optB88-vdW": [10.3, 10.8, 11.2], "RPBE": [10.8, 11.3, 11.6], "range": [0.5, 0.5, 0.4], "range_without_RPBE": [0.4, 0.4, 0.3]}}, "backward": {"rev-vdW-DF2_zero_point_change_to_the_top_eV": 0.0, "rev-vdW-DF2_prefactor_over_the_top_at_300_°C_per_s": "1.0e+13", "log10_rate_constant_per_s": {"rev-vdW-DF2": [1.5, 3.5, 5.0], "r²SCAN+rVV10": [0.7, 2.9, 4.4], "optB88-vdW": [1.5, 3.5, 5.0], "RPBE": [1.9, 3.9, 5.3], "range": [1.2, 1.0, 0.9], "range_without_RPBE": [0.8, 0.6, 0.6]}}, "from_the_gas": {"about": "Of an ideal gas that is trapped at every collision, and then either leaves or takes this step, on 15 sites a nm².", "collisions_per_site_and_s_at_10_Pa": [8800.0, 8000.0, 7400.0], "log10_chance_per_collision": {"rev-vdW-DF2": [0.0, 0.0, 0.0], "r²SCAN+rVV10": [0.0, 0.0, 0.0], "optB88-vdW": [0.0, 0.0, 0.0], "RPBE": [0.0, 0.0, 0.0], "range": [0.0, 0.0, 0.0], "range_without_RPBE": [0.0, 0.0, 0.0]}}}, "in_rev-vdW-DF2": {"apart": {"CH3CHCHC(CH3)O*": "C to 1 Mo (×3); H to 1 Mo (×2); C to 3 Mo; O to 3 Mo", "CH3CCHC(CH3)O*": "C to 1 Mo (×2); C to 3 Mo; C to 2 Mo; O to 2 Mo", "H*": "H to 3 Mo"}, "along_the_path": {"before": {"eV_against_the_top_on_the_structures_mesh": -0.1, "parting_C5–H6_Å": 1.18, "bonded": "C to 3 Mo; H to 1 Mo; C to 2 Mo; C to 1 Mo; O to 2 Mo"}, "top": {"eV_against_the_top_on_the_structures_mesh": 0.0, "parting_C5–H6_Å": 1.46, "bonded": "C to 3 Mo; H to 2 Mo; C to 2 Mo; C to 1 Mo; O to 2 Mo"}, "after": {"eV_against_the_top_on_the_structures_mesh": -1.1, "parting_C5–H6_Å": 3.22, "bonded": "C to 1 Mo (×2); C to 3 Mo; H to 3 Mo; C to 2 Mo; O to 2 Mo"}}, "at_the_top": {"bonds_to_the_slab_Å": {"C5–Mo(s)": [2.31, 2.33, 2.37], "H6–Mo(s)": [1.89, 2.11], "C7–Mo(s)": [2.35, 2.36], "C9–Mo(s)": [2.22], "O14–Mo(s)": [2.11, 2.17]}, "own_bonds_Å": {"C1–C5": 1.53, "C5–C7": 1.52, "C7–C9": 1.49, "C9–C10": 1.5, "C9–O14": 1.41}, "bader_charge_e": -1.61, "bader_charges_e": {"C1": 0.03, "C5": -0.49, "C7": -0.3, "C9": 0.28, "C10": 0.04, "O14": -1.08}, "work_function_eV": {"clean": 4.84, "with_it": 4.21}, "d_band_centre_of_the_bonded_atoms_when_clean_eV": -0.21, "largest_move_of_a_slab_atom_Å": 0.22, "wavenumbers_cm-1": "811i 124 131 143 162 206 221 231 267 286 325 418 430 474 546 603 734 832 874 879 941 987 1002 1019 1054 1094 1165 1263 1343 1347 1410 1412 1416 1424 1534 2890 2900 2930 2960 2968 2987 3026", "structure_Å": "C1 0.00 0.00 3.00; H2 0.83 0.58 3.42; H3 -0.85 0.69 2.86; H4 -0.30 -0.77 3.74; C5 0.47 -0.64 1.70; H6 -0.82 -1.27 1.42; C7 1.47 -1.77 1.91; H8 1.18 -2.52 2.67; C9 2.89 -1.38 2.04; C10 3.69 -1.83 3.23; H11 4.77 -1.65 3.06; H12 3.39 -1.27 4.13; H13 3.55 -2.90 3.41; O14 3.13 -0.03 1.68; Mo(s) -0.91 0.32 0.03; Mo(s) 0.06 -2.28 0.08; Mo(s) 1.77 0.45 0.14; Mo(s) 2.78 -2.43 0.09; Mo(s) 4.57 0.22 0.08"}}, "notes": ["No barrier was sought between the gas and its adsorbed state."], "run_times": ["a search for a fragment's poses with the learned potential PET-MAD (78 atoms): 215 s on 16 vCPUs (AMD EPYC).", "a search for a step's saddles with the learned potential PET-MAD (78 atoms): 221 s on 16 vCPUs (AMD EPYC).", "rev-vdW-DF2 search for a saddle and its ends in our DFT code, with the learned potential PET-MAD choosing the steps (78 atoms): 745 s on 16 vCPUs (AMD EPYC).", "rev-vdW-DF2 relaxation of a slab in our DFT code (64 atoms): 29 s on 16 vCPUs (AMD EPYC).", "rev-vdW-DF2 single point on a slab in our DFT code, with a search for lower electronic states, 3 runs (64 to 78 atoms): 20 to 318 s each on 16 vCPUs (AMD EPYC).", "r²SCAN+rVV10 single point on a slab in our DFT code, with a search for lower electronic states, 2 runs (64 to 78 atoms): 134 to 166 s each on 16 vCPUs (AMD EPYC).", "optB88-vdW single point on a slab in our DFT code, with a search for lower electronic states, 2 runs (64 to 78 atoms): 41 to 50 s each on 16 vCPUs (AMD EPYC).", "RPBE single point on a slab in our DFT code, with a search for lower electronic states, 2 runs (64 to 78 atoms): 43 to 45 s each on 16 vCPUs (AMD EPYC).", "searches for saddles and their ends with a learned potential, and not DFT (78 atoms): 13 s on one shared H100.", "rev-vdW-DF2 force constants of an adsorbate by finite differences in our DFT code, 3 runs (78 atoms): 421 to 548 s each on 16 vCPUs (AMD EPYC)."]}